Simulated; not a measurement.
{"series": "decomposition of an adsorbed fragment, as the crystal changes (reaction: SiH₂* → SiH* + H*; face: (001)-2×1; cover of the other sites: none; site: neighbouring atoms of two dimers in one row, bridged; strain: strained by −1.5% in its plane)", "what_changes": "the crystal", "about": "These values are gathered from the members' own records, and the series may have further members that aren't given here. A pair of members is compared in the methods that have both. The methods disagree on it if two put it in opposite orders, each by more than any stated margin, and it's otherwise too close to tell if one is within that margin. Signs are counted likewise. A percentage is null where the mean size is within the margin. Agreement between methods doesn't show that they're right.", "quantities": [{"quantity": "the barrier from the lowest earlier minimum on the surface to the saddle, in eV", "methods_and_checks": ["Plane-wave PAW DFT on slabs in the DFT code, with no zero-point terms. A learned potential proposed the structures, r²SCAN+rVV10 converged them, and any other method is a single point on those. This sort of step missed our check against measurements. Against a barrier that we estimated from the measured lifetime of SiH₃ on Si(001) and an assumed prefactor, with zero-point terms added and the lowest of our mechanisms, r²SCAN+rVV10 was 0.34 eV too low (36% of its size). On the same structures the error was 0.34 eV (37%) in HSE06-D3(BJ), 0.53 eV (56%) in rev-vdW-DF2, 0.40 eV (43%) in RPBE. RPBE has no dispersion term, so can put a state that dispersion binds, as it does a large adsorbed molecule, far too high. The methods' agreement is therefore also counted without it."], "members": [{"member": "Ge, bridging neighbouring atoms of two dimers in one row (Ge and Ge)", "r²SCAN+rVV10": 1.15, "HSE06-D3(BJ)": 1.21, "rev-vdW-DF2": 1.09, "RPBE": 1.15}, {"member": "Si, bridging neighbouring atoms of two dimers in one row (Si and Si)", "note": "Its own record lists a doubt.", "r²SCAN+rVV10": 1.05, "HSE06-D3(BJ)": 1.08, "rev-vdW-DF2": 0.77, "RPBE": 0.81}], "agreement": {"margin": 0.03, "all methods but RPBE": {"on_each_member's_sign": {"agree": 2, "disagree": 0}, "on_each_pair's_order": {"agree": 1, "disagree": 0}}, "all methods": {"on_each_member's_sign": {"agree": 2, "disagree": 0}, "on_each_pair's_order": {"agree": 1, "disagree": 0}}, "HSE06-D3(BJ) against r²SCAN+rVV10": {"on_each_member's_sign": {"agree": 2, "disagree": 0}, "on_each_pair's_order": {"agree": 1, "disagree": 0}, "mean_difference": 0.045, "mean_absolute_difference_as_percent_of_the_mean_size": 4.1, "mean_absolute_difference_in_changes_between_members_as_percent_of_their_mean_size": 30.0}, "rev-vdW-DF2 against r²SCAN+rVV10": {"on_each_member's_sign": {"agree": 2, "disagree": 0}, "on_each_pair's_order": {"agree": 1, "disagree": 0}, "mean_difference": -0.17, "mean_absolute_difference_as_percent_of_the_mean_size": 15.5, "mean_absolute_difference_in_changes_between_members_as_percent_of_their_mean_size": 220.0}, "RPBE against r²SCAN+rVV10": {"on_each_member's_sign": {"agree": 2, "disagree": 0}, "on_each_pair's_order": {"agree": 1, "disagree": 0}, "mean_difference": -0.12, "mean_absolute_difference_as_percent_of_the_mean_size": 10.9, "mean_absolute_difference_in_changes_between_members_as_percent_of_their_mean_size": 240.0}}}, {"quantity": "the largest rise on the whole way from the reactants to the products, any desorption included, in eV", "methods_and_checks": ["Plane-wave PAW DFT on slabs in the DFT code, with no zero-point terms. A learned potential proposed the structures, r²SCAN+rVV10 converged them, and any other method is a single point on those. This sort of step missed our check against measurements. Against a barrier that we estimated from the measured lifetime of SiH₃ on Si(001) and an assumed prefactor, with zero-point terms added and the lowest of our mechanisms, r²SCAN+rVV10 was 0.34 eV too low (36% of its size). On the same structures the error was 0.34 eV (37%) in HSE06-D3(BJ), 0.53 eV (56%) in rev-vdW-DF2, 0.40 eV (43%) in RPBE. RPBE has no dispersion term, so can put a state that dispersion binds, as it does a large adsorbed molecule, far too high. The methods' agreement is therefore also counted without it."], "members": [{"member": "Ge, bridging neighbouring atoms of two dimers in one row (Ge and Ge)", "r²SCAN+rVV10": 1.15, "HSE06-D3(BJ)": 1.21, "rev-vdW-DF2": 1.09, "RPBE": 1.15}, {"member": "Si, bridging neighbouring atoms of two dimers in one row (Si and Si)", "note": "Its own record lists a doubt.", "r²SCAN+rVV10": 1.05, "HSE06-D3(BJ)": 1.08, "rev-vdW-DF2": 0.77, "RPBE": 0.81}], "agreement": {"margin": 0.03, "all methods but RPBE": {"on_each_member's_sign": {"agree": 2, "disagree": 0}, "on_each_pair's_order": {"agree": 1, "disagree": 0}}, "all methods": {"on_each_member's_sign": {"agree": 2, "disagree": 0}, "on_each_pair's_order": {"agree": 1, "disagree": 0}}, "HSE06-D3(BJ) against r²SCAN+rVV10": {"on_each_member's_sign": {"agree": 2, "disagree": 0}, "on_each_pair's_order": {"agree": 1, "disagree": 0}, "mean_difference": 0.045, "mean_absolute_difference_as_percent_of_the_mean_size": 4.1, "mean_absolute_difference_in_changes_between_members_as_percent_of_their_mean_size": 30.0}, "rev-vdW-DF2 against r²SCAN+rVV10": {"on_each_member's_sign": {"agree": 2, "disagree": 0}, "on_each_pair's_order": {"agree": 1, "disagree": 0}, "mean_difference": -0.17, "mean_absolute_difference_as_percent_of_the_mean_size": 15.5, "mean_absolute_difference_in_changes_between_members_as_percent_of_their_mean_size": 220.0}, "RPBE against r²SCAN+rVV10": {"on_each_member's_sign": {"agree": 2, "disagree": 0}, "on_each_pair's_order": {"agree": 1, "disagree": 0}, "mean_difference": -0.12, "mean_absolute_difference_as_percent_of_the_mean_size": 10.9, "mean_absolute_difference_in_changes_between_members_as_percent_of_their_mean_size": 240.0}}}, {"quantity": "the reaction energy, in eV", "methods_and_checks": ["Plane-wave PAW DFT on slabs in the DFT code, with no zero-point terms. A learned potential proposed the structures, r²SCAN+rVV10 converged them, and any other method is a single point on those. This sort of step missed our check against measurements. Against a barrier that we estimated from the measured lifetime of SiH₃ on Si(001) and an assumed prefactor, with zero-point terms added and the lowest of our mechanisms, r²SCAN+rVV10 was 0.34 eV too low (36% of its size). On the same structures the error was 0.34 eV (37%) in HSE06-D3(BJ), 0.53 eV (56%) in rev-vdW-DF2, 0.40 eV (43%) in RPBE. RPBE has no dispersion term, so can put a state that dispersion binds, as it does a large adsorbed molecule, far too high. The methods' agreement is therefore also counted without it."], "members": [{"member": "Ge, bridging neighbouring atoms of two dimers in one row (Ge and Ge)", "r²SCAN+rVV10": -0.23, "HSE06-D3(BJ)": -0.19, "rev-vdW-DF2": -0.11, "RPBE": -0.03}, {"member": "Si, bridging neighbouring atoms of two dimers in one row (Si and Si)", "note": "Its own record lists a doubt.", "r²SCAN+rVV10": -0.39, "HSE06-D3(BJ)": -0.35, "rev-vdW-DF2": -0.55, "RPBE": -0.44}], "agreement": {"margin": 0.03, "all methods but RPBE": {"on_each_member's_sign": {"agree": 2, "disagree": 0}, "on_each_pair's_order": {"agree": 1, "disagree": 0}}, "all methods": {"on_each_member's_sign": {"agree": 1, "disagree": 0, "too_close_to_tell": 1}, "on_each_pair's_order": {"agree": 1, "disagree": 0}}, "HSE06-D3(BJ) against r²SCAN+rVV10": {"on_each_member's_sign": {"agree": 2, "disagree": 0}, "on_each_pair's_order": {"agree": 1, "disagree": 0}, "mean_difference": 0.04, "mean_absolute_difference_as_percent_of_the_mean_size": 12.9, "mean_absolute_difference_in_changes_between_members_as_percent_of_their_mean_size": 0.0}, "rev-vdW-DF2 against r²SCAN+rVV10": {"on_each_member's_sign": {"agree": 2, "disagree": 0}, "on_each_pair's_order": {"agree": 1, "disagree": 0}, "mean_difference": -0.02, "mean_absolute_difference_as_percent_of_the_mean_size": 45.2, "mean_absolute_difference_in_changes_between_members_as_percent_of_their_mean_size": 175.0}, "RPBE against r²SCAN+rVV10": {"on_each_member's_sign": {"agree": 1, "disagree": 0, "too_close_to_tell": 1}, "on_each_pair's_order": {"agree": 1, "disagree": 0}, "mean_difference": 0.075, "mean_absolute_difference_as_percent_of_the_mean_size": 40.3, "mean_absolute_difference_in_changes_between_members_as_percent_of_their_mean_size": 156.2}}}]}